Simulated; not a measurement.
{"formula": "Ba11Sb10", "space_group": "Immm", "property": "Mössbauer parameters", "of": {"nucleus": "121Sb"}, "method": {"name": "r²SCAN+rVV10", "program": "dft", "known_error": "These runs use's own PAW data, which differ from the ground state's."}, "notes": ["The parameters are for atoms at rest. Velocities are for the γ ray of 37.13 keV. The coupling is eQVzz, for the ground level's tabulated quadrupole moment Q of −543 mb (Stone, IAEA, INDC(NDS)-0833, 2021). A site's number counts its element's sites in the structure's order.", "Spin–orbit coupling is left out, which can move the gradients at and beside Sb. In our tests it moved some heavy elements' by next to nothing, and Bi's in Bi₂Se₃ by over half.", "Where the asymmetry is near 1, the signs and Vzz's axis say little."], "caution": "The crystal's structure or ground state is in some doubt; see the notes after the results.", "values": {"sites": {"Sb1": {"isomer_shift_mm_per_s": 0.44, "quadrupole_coupling_mm_per_s": -19.53, "Vzz_1e21_V_per_m2": 44.5, "asymmetry": 0.35, "Vzz_axis": "along a (towards a neighbouring Sb)"}, "Sb2": {"isomer_shift_mm_per_s": 1.06, "quadrupole_coupling_mm_per_s": 3.6, "Vzz_1e21_V_per_m2": -8.21, "asymmetry": 0.96, "Vzz_axis": "along b"}, "Sb3": {"isomer_shift_mm_per_s": 0.96, "quadrupole_coupling_mm_per_s": -2.96, "Vzz_1e21_V_per_m2": 6.76, "asymmetry": 0.58, "Vzz_axis": "along c"}, "Sb4": {"isomer_shift_mm_per_s": 1.23, "quadrupole_coupling_mm_per_s": -3.27, "Vzz_1e21_V_per_m2": 7.46, "asymmetry": 0.31, "Vzz_axis": "along c"}, "Sb5": {"isomer_shift_mm_per_s": -0.34, "quadrupole_coupling_mm_per_s": 13.06, "Vzz_1e21_V_per_m2": -29.8, "asymmetry": 0.9, "Vzz_axis": "along c"}, "Sb6": {"isomer_shift_mm_per_s": 0.25, "quadrupole_coupling_mm_per_s": -16.17, "Vzz_1e21_V_per_m2": 36.9, "asymmetry": 0.59, "Vzz_axis": "towards a neighbouring Sb"}}, "mean_isomer_shift_mm_per_s": 0.4}, "structure": {"cell": {"a": 12.705, "b": 13.221, "c": 19.621}, "sites": [["Ba", "4i", 0, 0, 0.3513], ["Ba", "8l", 0, 0.2523, 0.1863], ["Ba", "8l", 0, 0.3225, 0.3892], ["Ba", "8m", 0.2499, 0, 0.196], ["Ba", "8m", 0.3269, 0, 0.4009], ["Ba", "8n", 0.1745, 0.1642, 0], ["Sb", "4e", 0.3861, 0, 0], ["Sb", "4g", 0, 0.348, 0], ["Sb", "4i", 0, 0, 0.1142], ["Sb", "4j", 0.5, 0, 0.2557], ["Sb", "8n", 0.3908, 0.3696, 0], ["Sb", "16o", 0.2142, 0.2111, 0.3152]], "relaxed_in": "r²SCAN+rVV10", "starting_structure": "a measured one from the Crystallography Open Database"}, "ground_state": {"method": "r²SCAN+rVV10", "program": "dft", "energy_above_hull_meV_per_atom": 0, "magnetic_order": "none"}, "notes_on_the_results": {"notes": ["By Löwdin's projections in the DFT code, Sb1's valence shell holds 1.54 s and 3.74 p electrons, of which the p orbital along the axis of Vzz holds 0.93 electrons, and the two across it 1.40 each on average; Sb5's valence shell holds 1.61 s and 3.55 p electrons, of which the p orbital along the axis of Vzz holds 1.39 electrons, and the two across it 1.08 each on average; Sb6's valence shell holds 1.58 s and 3.73 p electrons, of which the p orbital along the axis of Vzz holds 0.97 electrons, and the two across it 1.38 each on average. These counts move charge from anions to cations, so they compare only between sites with like neighbours, and to about 0.03 electron. In our tests such counts followed large changes of a gradient, but not always those of about 10%. In a few test crystals an s electron was worth about −19 mm/s of shift, and a p electron +1.", "The isomer shift is against InSb, from the density at the nucleus by a straight line that is fitted to the measured shifts of 16 sites. How well it ranks similar crystals hasn't been tested.", "The remaining notes are on the crystal's structure and ground state.", "The ground state's bands, in r²SCAN+rVV10, touch or overlap only slightly, and that functional can close a real gap."]}, "run_times": {"this_property": ["r²SCAN+rVV10 single point with electric field gradients (42 atoms, 72 k-points): 50 s on 16 vCPUs (Intel Xeon).", "r²SCAN+rVV10 single point with electric field gradients on a coarser k-mesh as a check (42 atoms, 48 k-points): 36 s on 16 vCPUs (Intel Xeon).", "r²SCAN+rVV10 single point (42 atoms, 3×3×3 k-mesh): 82 s on 16 vCPUs (AMD EPYC).", "Together these used 45 vCPU-minutes."]}}